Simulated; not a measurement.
{"formula": "AlAs", "space_group": "F-43m", "property": "a dopant's or impurity's charge states, levels and formation energy", "of": {"defect": "Ca on Al's site"}, "series": ["Guests on Al's site in AlAs (F-43m)", "Ca on Al's site in different crystals"], "results": {"r²SCAN": {"method": {"name": "r²SCAN supercell at one k-point, searched from several starting structures in PBEsol, corrected for its size, and set against HSE06's band edges, with the energies of the states that are stable or nearly so from a larger supercell of 128 atoms", "program": "VASP 6.6.1 for the supercells and the alignment of the band edges, and our DFT code for the host's permittivities, gap in HSE06 and competing phases, with our own scripts for the search, the relaxations and the size correction", "known_error": "As it's run here, 23 levels of single acceptors were 0.20 eV from measured ones on average, or 48% of their mean depth, and mostly too deep. It gave no value for 1 more, which may be the harder ones. The tests of the method as it's run here weren't blind: the calculation, and our rules for which values count, were refined after results on those cases had been seen, though nothing was fitted to them. With earlier builds and no larger supercell, a blind test missed our pass mark on 15 acceptors, whose depths were 0.20 eV from measured ones on average (75% of the mean depth), and mostly too large. Localised holes have come out as much as 0.8 eV too deep, which for Zn in Ga₂O₃ was 108% of the measured depth. Formation energies were checked only for 8 interstitial 3d metals in Si, and were 0.43 eV (16%) from measured ones on average, and mostly too low.", "formation_energies": "They are VASP's, all lowered by 0.03 eV, which is our DFT code's difference from it on single points at a charge of −1, each with its own elements. That is because VASP's PAW files here are lighter."}, "values": {"host_band_gap_in_HSE06_eV": 2.09, "stable_charges": [1, 0, -1], "transition_levels": [{"charges": "+1/0", "above_valence_band_eV": null, "below_conduction_band_eV": null}, {"charges": "0/-1", "rests_on": "the carrier's orbital in the distorted cell without it, which avoids self-interaction", "above_valence_band_eV": 0.63, "below_conduction_band_eV": 1.46, "kind": "hole localised at the defect"}], "formation_energy_with_fermi_level_at_valence_band_top_eV": {"+1": 2.19, "0": 2.32, "-1": 2.96}, "formation_energy_with_fermi_level_in_mid_gap_eV": 1.91, "growth_for_these_energies": {"favours_the_defect": "most", "chemical_potentials_from_elements_at_0_K_eV": {"Ca": -2.56, "Al": -1.21}, "in_equilibrium_with": ["solid CaAs₃ from the Materials Project", "solid Ca₃Al₂As₄ from the Materials Project"]}, "unpaired_electrons": {"+1": 0, "0": 1, "-1": 0}}, "bader_charges": {"method": "Bader's partition of r²SCAN's density in our DFT code, on VASP's structures and spins, in units of e. They are usually much smaller than formal charges.", "by_the_cell's_charge": {"+1": {"guest": 1.42, "atom_that_it_replaces": 2.11, "nearest_neighbours": [{"element": "As", "count": 4, "mean_charge": -1.87, "in_the_perfect_crystal": -2.11}]}, "−1": {"guest": 1.39, "atom_that_it_replaces": 2.11, "nearest_neighbours": [{"element": "As", "count": 4, "mean_charge": -2.12, "in_the_perfect_crystal": -2.11}]}}}, "second_code": {"method": "Our DFT code repeated the stable states in r²SCAN as single points on VASP's structures and spins, with its own PAW files and its own energies of the elements. It then searched each for a lower electronic state, with the spin free and the atoms held. The structures, the band edges, any change in a larger supercell and any hydrogen-like estimate are taken from the first calculation, so those aren't checked. For a localised carrier only the closed shell at its structure was repeated, since its energy is taken from that.", "levels_above_valence_band": {"(0/−1)": {"VASP_eV": 0.63, "dft_eV": 0.61, "difference_as_percent_of_the_gap": -1.0}}, "formation_energy_from_the_elements_in_mid_gap": {"VASP_eV": 0.59, "dft_eV": 0.56, "difference_as_percent": -5.0}, "search_by_charge": {"+1": "It found no state more than 0.05 eV lower.", "−1": "It found no state more than 0.05 eV lower."}}}, "HSE06": {"method": {"name": "HSE06 supercell at one k-point, with the atoms relaxed from where r²SCAN left them after a search in PBEsol, and corrected for its size, with r²SCAN's changes of energy in a larger supercell of 128 atoms", "program": "Our DFT code, after the semilocal runs in VASP 6.6.1, with our own scripts for the search, the relaxations and the size correction", "known_error": "As it's run here, 22 levels of single acceptors were 0.12 eV from measured ones on average, or 29% of their mean depth. It gave no value for 2 more, which may be the harder ones. The tests of the method as it's run here weren't blind: the calculation, and our rules for which values count, were refined after results on those cases had been seen, though nothing was fitted to them. It usually binds a localised hole less deeply than the study in r²SCAN does."}, "values": {"host_band_gap_eV": 2.09, "stable_charges": [1, 0, -1], "transition_levels": [{"charges": "+1/0", "above_valence_band_eV": 0.2, "below_conduction_band_eV": 1.89}, {"charges": "0/-1", "above_valence_band_eV": 0.44, "below_conduction_band_eV": 1.65}]}}, "DD-RSH-CAM": {"method": {"name": "DD-RSH-CAM supercell at one k-point, with the atoms relaxed from where r²SCAN left them after a search in PBEsol, and corrected for its size, with r²SCAN's changes of energy in a larger supercell of 128 atoms", "program": "Our DFT code, after the semilocal runs in VASP 6.6.1, with our own scripts for the search, the relaxations and the size correction", "known_error": "As it's run here, 20 levels of single acceptors were 0.53 eV from measured ones on average, or 122% of their mean depth, and mostly too deep. We count that as a miss. It gave no value for 4 more, which may be the harder ones. The tests of the method as it's run here weren't blind: the calculation, and our rules for which values count, were refined after results on those cases had been seen, though nothing was fitted to them. Localised holes have come out over 1 eV too deep, which for Li in MgO is over 150% of the measured depth."}, "values": {"host_band_gap_eV": 2.23, "stable_charges": [1, 0, -1], "transition_levels": [{"charges": "+1/0", "above_valence_band_eV": 0.33, "below_conduction_band_eV": 1.91}, {"charges": "0/-1", "above_valence_band_eV": 0.57, "below_conduction_band_eV": 1.66}]}}}, "formation_energy_from_the_elements_in_mid_gap": {"about": "The guest comes from its element at 0 K, and any atom that it replaces returns to its own, so no compound limits their chemical potentials. The Fermi level is in the middle of HSE06's gap, and each method has its own lowest charge there. The elements have r²SCAN's structures and magnetic orders in each method, but for weak moments and moves worth under 0.05 eV, and any change that r²SCAN found in a larger supercell is added in each. Unless it's noted otherwise, the r²SCAN and rev-vdW-DF2 values are VASP's, shifted by our DFT code's difference from it on single points in r²SCAN. The HSE06 value comes from the same code and supercells as its levels, with no dispersion forces. The rev-vdW-DF2 value comes from single points in VASP on r²SCAN's structures and spins, at each charge within 0.5 eV of the lowest in r²SCAN. HSE06's and rev-vdW-DF2's formation energies haven't been checked against measurements.", "r²SCAN": {"program": "VASP, shifted towards our DFT code", "charge": -1, "energy_eV": 0.56}, "HSE06": {"program": "our DFT code", "charge": -1, "energy_eV": 0.76, "by_charge_with_fermi_level_at_valence_band_top_eV": {"+1": 1.16, "0": 1.36, "−1": 1.8}}, "rev-vdW-DF2": {"program": "VASP, shifted towards our DFT code", "charge": -1, "energy_eV": 0.69}, "agreement": {"on_the_sign": "they agree", "spread_eV": 0.2, "spread_as_percent_of_the_mean_size": 30}}, "explaining_quantities": {"about": "These are for the first supercell, and the charges that came out stable, except those whose energy is only an estimate. Each functional relaxes from the last one's structure, and stops once it's predicted to gain under 8 meV more (16 in r²SCAN, after its first step), so distances may be a few hundredths of an Å off its own minimum, or still the last one's. One k-point can split bonds that should be equal, by as much as 6% for a soft centre in a narrow gap, and so a splitting of that size doesn't show a real distortion. A guest's move off its site may be false too. Orbitals are Kohn–Sham ones at the supercell's one k-point, which misses the band edges, and count from that functional's own valence-band top with no correction for the cell's charge, so they aren't transition levels. The nearest atoms needn't all be bonded.", "host_band_edges_on_r²SCAN's_structure_with_the_mean_potentials_aligned": {"r²SCAN": {"valence_band_top_eV": 0.0, "conduction_band_bottom_eV": 1.81}, "HSE06": {"valence_band_top_eV": -0.24, "conduction_band_bottom_eV": 1.85}}, "host_static_permittivity_in_r²SCAN_principal_values": [10.2, 10.2, 10.2], "r²SCAN": {"moments_and_shares": "within VASP's atomic spheres", "nearest_atoms_of_the_replaced_atom_Å": {"As": [2.46, 2.46, 2.46, 2.46]}, "by_charge": {"+1": {"nearest_atoms_Å": {"As": [2.8, 2.83, 2.93, 2.93]}, "guest_off_its_site_Å": 1.06, "largest_move_of_a_host_atom_Å": 0.84, "the_cell's_moment_μB": 0, "highest_filled_orbital": {"eV": -0.12, "percent_on_the_guest": 7}, "lowest_empty_orbital": {"eV": 0.8, "percent_on_the_guest": 5}}, "0": {"nearest_atoms_Å": {"As": [2.72, 2.72, 2.8, 2.8]}, "guest_off_its_site_Å": 0.63, "largest_move_of_a_host_atom_Å": 0.58, "percent_of_the_trapped_carrier_on_the_guest": 9}, "-1": {"nearest_atoms_Å": {"As": [2.7, 2.7, 2.73, 2.75]}, "guest_off_its_site_Å": 0.16, "largest_move_of_a_host_atom_Å": 0.35, "the_cell's_moment_μB": 0, "highest_filled_orbital": {"eV": 0.32, "percent_on_the_guest": 9}, "lowest_empty_orbital": {"eV": 2.37, "percent_on_the_guest": 3}}}}, "HSE06": {"moments_and_shares": "Hirshfeld's and Voronoi's, in our DFT code", "nearest_atoms_of_the_replaced_atom_Å": {"As": [2.46, 2.46, 2.46, 2.46]}, "by_charge": {"+1": {"nearest_atoms_Å": {"As": [2.83, 2.87, 2.9, 2.9]}, "guest_off_its_site_Å": 1.03, "largest_move_of_a_host_atom_Å": 0.87, "the_cell's_moment_μB": 0, "highest_filled_orbital": {"eV": -0.18, "percent_on_the_guest": 2}, "lowest_empty_orbital": {"eV": 1.23, "percent_on_the_guest": 7}}, "0": {"nearest_atoms_Å": {"As": [2.73, 2.74, 2.79, 2.8]}, "guest_off_its_site_Å": 0.62, "largest_move_of_a_host_atom_Å": 0.59, "the_cell's_moment_μB": 1, "moment_on_the_guest_μB": 0.09, "highest_filled_orbital": {"eV": 0.14, "percent_on_the_guest": 6}, "lowest_empty_orbital": {"eV": 0.98, "percent_on_the_guest": 9}}, "-1": {"nearest_atoms_Å": {"As": [2.68, 2.68, 2.71, 2.72]}, "guest_off_its_site_Å": 0.14, "largest_move_of_a_host_atom_Å": 0.31, "the_cell's_moment_μB": 0, "highest_filled_orbital": {"eV": 0.17, "percent_on_the_guest": 8}, "lowest_empty_orbital": {"eV": 2.67, "percent_on_the_guest": 2}}}}, "DD-RSH-CAM": {"moments_and_shares": "Hirshfeld's and Voronoi's, in our DFT code", "nearest_atoms_of_the_replaced_atom_Å": {"As": [2.46, 2.46, 2.46, 2.46]}, "by_charge": {"+1": {"nearest_atoms_Å": {"As": [2.83, 2.87, 2.9, 2.9, 3.52, 3.53], "Al": [3.53, 3.53]}, "guest_off_its_site_Å": 1.05, "largest_move_of_a_host_atom_Å": 0.87, "the_cell's_moment_μB": 0, "highest_filled_orbital": {"eV": -0.17, "percent_on_the_guest": 5}, "lowest_empty_orbital": {"eV": 1.43, "percent_on_the_guest": 7}}, "0": {"nearest_atoms_Å": {"As": [2.73, 2.74, 2.79, 2.81]}, "guest_off_its_site_Å": 0.63, "largest_move_of_a_host_atom_Å": 0.59, "the_cell's_moment_μB": 1, "moment_on_the_guest_μB": 0.09, "highest_filled_orbital": {"eV": 0.15, "percent_on_the_guest": 6}, "lowest_empty_orbital": {"eV": 1.2, "percent_on_the_guest": 9}}, "-1": {"nearest_atoms_Å": {"As": [2.68, 2.68, 2.71, 2.72]}, "guest_off_its_site_Å": 0.14, "largest_move_of_a_host_atom_Å": 0.32, "the_cell's_moment_μB": 0, "highest_filled_orbital": {"eV": 0.19, "percent_on_the_guest": 8}, "lowest_empty_orbital": {"eV": 2.81, "percent_on_the_guest": 2}}}}}, "structure": {"host": {"relaxed_in": "r²SCAN", "relaxed_by": "our DFT code", "cell": {"a": 5.679}, "sites": [["Al", "4a", 0, 0, 0], ["As", "4c", 0.25, 0.25, 0.25]], "starting_structure": "a measured one from the Crystallography Open Database"}, "defect_in_r²SCAN": {"supercell_vectors_Å": [[-8.518, 0.0, 8.518], [0.0, 8.518, 8.518], [-8.518, 8.518, 0.0]], "the_16_nearest_atoms_from_the_guest_by_charge_Å": {"+1": [["As", 1.94, -0.54, -1.94], ["As", -1.96, -0.58, 1.96], ["As", -1.29, 2.26, -1.34], ["As", 1.34, 2.26, 1.3], ["As", -1.33, -2.96, -1.37], ["Al", -3.03, -1.8, 0.06], ["Al", -0.05, -1.81, 3.03], ["As", 1.38, -2.96, 1.33], ["Al", 3.05, -1.78, -0.11], ["Al", 0.12, -1.78, -3.05], ["Al", -2.78, 1.07, -2.84], ["Al", 2.84, 1.06, 2.79], ["Al", -2.93, 1.39, 2.92], ["Al", 3.03, 1.29, -3.03], ["As", 1.43, -0.33, 4.28], ["As", -4.28, -0.33, -1.43]], "0": [["As", -1.8, -1.03, 1.76], ["As", 1.76, -1.02, -1.8], ["As", 1.4, 2.0, 1.37], ["As", -1.4, 1.97, -1.42], ["Al", -0.04, -2.26, 2.93], ["Al", 2.95, -2.25, -0.07], ["Al", -2.97, -2.25, 0.0], ["Al", 0.03, -2.25, -2.99], ["Al", 2.82, 0.65, 2.79], ["As", 1.39, -3.53, 1.36], ["As", -1.41, -3.53, -1.44], ["Al", -2.83, 0.65, -2.85], ["Al", -2.93, 0.75, 2.88], ["Al", 2.9, 0.74, -2.95], ["Al", 0.02, 3.41, 2.75], ["Al", 2.77, 3.41, -0.01]], "-1": [["As", -1.64, -1.47, 1.56], ["As", 1.58, -1.44, -1.66], ["As", 1.54, 1.71, 1.48], ["As", -1.52, 1.67, -1.57], ["Al", -0.04, -2.73, 2.82], ["Al", 2.87, -2.72, -0.09], ["Al", -2.89, -2.73, -0.04], ["Al", 2.85, 0.18, 2.79], ["Al", 0.02, -2.72, -2.94], ["Al", -2.89, 0.13, 2.81], ["Al", -2.84, 0.18, -2.9], ["Al", 2.85, 0.13, -2.93], ["Al", 0.01, 3.0, 2.78], ["Al", 2.83, 2.99, -0.05], ["Al", -2.84, 2.99, -0.08], ["Al", -0.02, 2.98, -2.89]]}}}, "notes": {"on all the methods": ["Charges from +1 to −1 were calculated, in a supercell of 54 atoms whose images lie 12.0 Å apart. There, at one mean-value k-point, away from Γ, VASP relaxed 41 defect structures with PBEsol, and then, with r²SCAN, the best at each charge that the defect held. A relaxation stops, often at its first step in the second functional, once it is predicted to gain under 4 meV more in the first or 8 meV in the second (16 after its first step), and that gain is counted. One that runs out of steps may have up to 50 meV left. The size correction (after Kumagai and Oba) uses a static permittivity of 10.3. Of the structures in PBEsol, 28 began from random distortions, at charges of +1, 0 and −1. Where PBEsol left other forms near the best there, the lowest few were relaxed in r²SCAN too. Last, three in PBEsol began from the best structure of a nearby charge. That stage found no clearly lower state that is counted.", "This Ca has no valence electron left to give once the defect's charge is −1, so at +1 the further holes are on the host's atoms.", "Only the nearest neighbours are listed, so longer bonds may be left out.", "Every value leaves out spin–orbit coupling, which in r²SCAN narrows the host's gap by 0.09 eV (5%).", "The host was relaxed with its symmetry kept. On a coarser k-mesh that both codes took, VASP's gap with the supercell's PAW files differs from our DFT code's in HSE06 by +0.011 eV (+0.5%), and in DD-RSH-CAM by +0.055 eV (+2.5%). The conduction-band bottom is set by our DFT code's gap, so depths below it from VASP's cells would change by as much against VASP's own.", "DD-RSH-CAM's share of exact exchange comes from the electronic permittivity in r²SCAN, and wasn't made self-consistent. Fitted to the screening in the random-phase approximation on r²SCAN's bands, its inverse range is 1.19 Å⁻¹.", "The search can still miss a lower structure. In 91 settled defects of a random sample, twelve further random starting structures at each charge that they held lowered the least energy at some Fermi level by over 0.1 eV in 11, in r²SCAN's first supercell. The median of those falls was 0.4 eV (17% of the gap), and the largest 1.9 eV. Counting unstable charges too, 27 of 424 states fell by over 0.1 eV. This record's values include no such further random structures.", "To scale any error here, 0.1 eV is 4.8% of this crystal's gap in HSE06. The tests and other runs of ours that the methods' notes cite mostly used earlier builds of the programs."], "on r²SCAN": ["Unless it is said below, a deep level stays put while those edges move, so its depth changes by that edge's shift.", "With r²SCAN, VASP also relaxed the states that are stable or nearly so in a larger supercell, of 128 atoms whose images lie 16.1 Å apart, and corrected them likewise. That changed their energies by +0.33 eV at +1, +0.05 eV at 0, +0.08 eV at 0 with the hole trapped and −0.17 eV at −1. The results include those changes, while the structures are the first cell's. Any other charge takes the change of the nearest one that was repeated without a trapped carrier. Counting from the valence-band top, the first cell alone gave (+1/0) unsettled at 0.39 eV; (0/−1) at 0.88 eV. A still larger cell might move (0/−1) and the formation energy by up to as much again, either way.", "The level (+1/0) isn't settled, since if the localised hole comes out too deep, it comes out too near the valence band. The crossing (+1/−1) doesn't depend on that, and lies 0.38 eV above the valence-band top. At the level (0/−1) the hole is localised on and around one As (one with 3 Al and 1 Ca neighbours). Its energy is taken from the orbital that it empties, in the distorted cell with that orbital filled, since r²SCAN would spread it out, and moves with the valence-band top from r²SCAN to HSE06.", "At a charge of −1, it has 4 As at 2.70 to 2.75 Å, where Al had 4 As at 2.46 Å. At a charge of +1, it has 4 As at 2.80 to 2.93 Å, where Al had 4 As at 2.46 Å, and lies 1.1 Å off the site, and 2 As atoms have moved 0.7 to 0.8 Å away from the defect's site. At a charge of 0 the defect has the localised hole. 28% of its orbital is on one As, with 41% in all on two more As and 9% on one Ca, up to 5.0 Å away. The first As's 3 bonds to Al, of 2.39 Å, lengthen by between 0.01 and 0.05 Å, and its bond to Ca, of 2.70 Å, lengthens by 0.02 Å. The As moves 0.20 Å relative to those neighbours.", "The following capture's numbers are only for information, and aren't settled, since the carrier is loosely trapped, and in an earlier test in GaN such a one's emission came out 0.8 eV too low, or 23% of its gap. At a charge of 0 the defect can capture an electron from the conduction-band bottom, which frees 1.46 eV. The atoms then move, by 6.0 amu^½ Å in mass-weighted distance, and give 0.25 eV to phonons, so the emission peaks at 1.20 eV. That relaxation includes its change of −0.12 eV from the first supercell to the larger one in r²SCAN, since that cell changed the two charges' energies unequally. Of the first supercell's 0.37 eV, 0.03 eV is the correction for the cell's size, mostly for the ions' polarisation beyond it. The motion and its forces are only those within the cell. By the forces that set off that motion, the phonons' mean energy is 26 meV, and so the Huang–Rhys factor is 9.8. That makes the band 0.19 eV wide at half its height in the cold, and 0.28 eV at 300 K. The two states' parabolas cross 1.4 eV up, which is the classical barrier to capture without light. Any error in HSE06's gap passes into these energies.", "These numbers aren't settled, and are only for information. Counted from the valence-band top, the runs put the level (+1/0) at 0.13 eV.", "In GaN, two holes that spread as far over their neighbours as this one still came out about 0.2 eV too deep, or 6% of its gap, in the larger supercell. The charge 0 is stable by only 0.25 eV, which is within this method's error, so it may not be stable at all.", "The chemical potentials rest on energies at 0 K in r²SCAN, by our DFT code, of the elements, the host and any competing phases, each relaxed within its symmetry and searched for lower magnetic states in small cells. Those phases were picked from lists of known and predicted crystals by earlier calculations and learned potentials' estimates, so one may have been missed. Unmeasured cells that seem to be only the host with a little of the guest weren't counted."], "on HSE06": ["Our DFT code then relaxed the perfect cell and four of the defect's structures in HSE06, on the same lattice. The perfect cell's atoms hardly moved. The valence-band top is the perfect cell's highest level, moved by HSE06's step from its k-point to the true top, and the gap of 2.1 eV is HSE06's by our DFT code.", "At each structure's end our DFT code searched for a lower electronic state, with the net spin free. The atoms were held in that search, so it can miss a state that is lower only once they have moved. For the states that count it found none more than 0.03 eV lower.", "With r²SCAN, VASP also relaxed the states that are stable or nearly so in a larger supercell, of 128 atoms whose images lie 16.1 Å apart, and corrected them likewise. That changed their energies by +0.33 eV at +1, +0.08 eV at 0 and −0.17 eV at −1. HSE06 wasn't run in that cell, and its energies at those charges are given the same changes. A still larger cell might move a level by up to as much again, either way. Any other charge takes the change of the nearest one that was repeated without a trapped carrier. Where its own hole is spread and not trapped, that state takes the change of the one without it.", "Counting from the valence-band top, the study from r²SCAN's energies, in the same gap, has (+1/0) unsettled at 0.13 eV; (0/−1) at 0.63 eV. That study's energy at a charge of 0 isn't plain r²SCAN's, whose self-interaction tends to spread a carrier. The trapped hole's energy is taken from its orbital, as calculated in the same structure without that carrier.", "At a charge of −1, it has 4 As at 2.68 to 2.72 Å, where Al had 4 As at 2.46 Å. At a charge of 0, with one unpaired electron and 64% of the atoms' spin on three As, it has 4 As at 2.73 to 2.80 Å, where Al had 4 As at 2.46 Å, and lies 0.6 Å off the site. At a charge of +1, it has 4 As at 2.83 to 2.90 Å, where Al had 4 As at 2.46 Å, and lies 1.0 Å off the site, and 2 As atoms have moved 0.7 to 0.9 Å away from the defect's site.", "The defect's own relaxation in HSE06 gained 0.02 eV at +1, 0.01 eV at 0 and 0.01 eV at −1. With self-interaction taken out, the study in r²SCAN traps a hole 0.63 eV from the valence-band top, at a charge of 0. Methods can differ by half an eV or more on such a carrier, even on one structure.", "That relaxation includes its change of −0.12 eV from the first supercell to the larger one in r²SCAN, since that cell changed the two charges' energies unequally. Of the first supercell's 0.39 eV, 0.03 eV is the correction for the cell's size, mostly for the ions' polarisation beyond it. The motion and its forces are only those within the cell. By the forces that set off that motion, the phonons' mean energy is 26 meV. That makes the band 0.20 eV wide at half its height in the cold, and 0.29 eV at 300 K. The two states' parabolas cross 1.8 eV up, which is the classical barrier to capture without light. Any error in HSE06's gap passes into these energies. Stiff modes rule the phonons' mean energy, and far softer ones the atoms' motion, so that Huang–Rhys factor can't be trusted. This hybrid's light, as it's calculated here, wasn't checked against measurement."], "on DD-RSH-CAM": ["Our DFT code then relaxed the perfect cell and four of the defect's structures in DD-RSH-CAM, on the same lattice. The perfect cell's atoms hardly moved. The valence-band top is the perfect cell's highest level, moved by DD-RSH-CAM's step from its k-point to the true top, and the gap of 2.2 eV is DD-RSH-CAM's by our DFT code. DD-RSH-CAM's share of exact exchange falls from 100% at short range to 12% at long range, which is the inverse of the crystal's electronic permittivity, and is half way between at 0.4 Å.", "At each structure's end our DFT code searched for a lower electronic state, with the net spin free. The atoms were held in that search, so it can miss a state that is lower only once they have moved. For the states that count it found none more than 0.03 eV lower.", "With r²SCAN, VASP also relaxed the states that are stable or nearly so in a larger supercell, of 128 atoms whose images lie 16.1 Å apart, and corrected them likewise. That changed their energies by +0.33 eV at +1, +0.08 eV at 0 and −0.17 eV at −1. DD-RSH-CAM wasn't run in that cell, and its energies at those charges are given the same changes. A still larger cell might move a level by up to as much again, either way. Any other charge takes the change of the nearest one that was repeated without a trapped carrier. Where its own hole is spread and not trapped, that state takes the change of the one without it.", "Counting from the valence-band top, the study from r²SCAN's energies, in HSE06's gap of 2.1 eV, has (+1/0) unsettled at 0.13 eV; (0/−1) at 0.63 eV. That puts (0/−1) 1.46 eV below HSE06's conduction-band bottom. That study's energy at a charge of 0 isn't plain r²SCAN's, whose self-interaction tends to spread a carrier. The trapped hole's energy is taken from its orbital, as calculated in the same structure without that carrier.", "At a charge of −1, it has 4 As at 2.68 to 2.72 Å, where Al had 4 As at 2.46 Å. At a charge of 0, with one unpaired electron and 65% of the atoms' spin on three As, it has 4 As at 2.73 to 2.81 Å, where Al had 4 As at 2.46 Å, and lies 0.6 Å off the site. At a charge of +1, it has 4 As at 2.83 to 2.90 Å, where Al had 4 As at 2.46 Å, and lies 1.0 Å off the site, and 2 As atoms have moved 0.7 to 0.9 Å away from the defect's site.", "The defect's own relaxation in DD-RSH-CAM gained 0.02 eV at +1, 0.01 eV at 0 and 0.01 eV at −1. With self-interaction taken out, the study in r²SCAN traps a hole 0.63 eV from the valence-band top, at a charge of 0. Methods can differ by half an eV or more on such a carrier, even on one structure.", "The atoms then move, by 6.4 amu^½ Å in mass-weighted distance, and give 0.26 eV to phonons, so the emission peaks at 1.40 eV. That relaxation includes its change of −0.12 eV from the first supercell to the larger one in r²SCAN, since that cell changed the two charges' energies unequally. Of the first supercell's 0.38 eV, 0.03 eV is the correction for the cell's size, mostly for the ions' polarisation beyond it. The motion and its forces are only those within the cell. By the forces that set off that motion, the phonons' mean energy is 27 meV. That makes the band 0.20 eV wide at half its height in the cold, and 0.28 eV at 300 K. The two states' parabolas cross 1.9 eV up, which is the classical barrier to capture without light. Any error in DD-RSH-CAM's gap passes into these energies. Stiff modes rule the phonons' mean energy, and far softer ones the atoms' motion, so that Huang–Rhys factor can't be trusted. This hybrid's light, as it's calculated here, wasn't checked against measurement.", "The charge 0 is stable by only 0.12 eV, which is within this method's error, so it may not be stable at all."]}, "run_times": ["HSE06 single point, with a search for lower states, in our DFT code, 2 runs (54 atoms): 45 to 133 s each on 8 vCPUs (AMD EPYC).", "HSE06 relaxation, with a search for lower states, in our DFT code, 5 runs (54 atoms): 56 to 460 s each on 8 vCPUs (AMD EPYC).", "HSE06 band edges of the host in our DFT code (2 atoms): 4 s on 16 vCPUs (AMD EPYC).", "DD-RSH-CAM single point, with a search for lower states, in our DFT code, 2 runs (54 atoms): 63 to 137 s each on 8 vCPUs (AMD EPYC).", "DD-RSH-CAM relaxation, with a search for lower states, in our DFT code, 5 runs (54 atoms): 70 to 830 s each on 8 vCPUs (AMD EPYC, Intel Xeon).", "DD-RSH-CAM band edges of the host in our DFT code (2 atoms): 8 s on 16 vCPUs (AMD EPYC).", "HSE06 single point of a reference in our DFT code, 2 runs (1 atoms): 11 to 12 s each on 8 vCPUs (AMD EPYC).", "r²SCAN single point, with a search for lower states, in our DFT code, 4 runs (54 atoms): 31 to 152 s each on 8 vCPUs (AMD EPYC, Intel Xeon).", "r²SCAN single point of a reference in our DFT code, 2 runs (1 atoms): 2 to 5 s each on 8 vCPUs (AMD EPYC, Intel Xeon)."]}